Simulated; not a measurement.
{"formula": "UZr2Se6", "space_group": "P-31m", "property": "effective masses", "method": {"name": "r²SCAN+rVV10 without spin–orbit coupling or phonons, as the bare bands' conductivity masses, averaged over each edge's carriers at 300 K", "program": "The DFT code and BoltzTraP2 26.3.1"}, "notes": ["A carrier's mass is the harmonic mean over directions.", "The distance to the next band is the least at one k-point, among the states within 0.1 eV of the edge.", "The masses are averaged over magnetic domains.", "The moments are held in their order, which a real crystal may have lost at 300 K. Another order, even of nearly the same energy, can halve or double a heavy mass.", "In reality an actinide's 5f bands are much changed by spin–orbit coupling and by correlation, which are left out, so the figures for any edge that is made of them are only a rough guide.", "The remaining notes are on the crystal's structure and ground state.", "A partly filled 5f shell has several states in r²SCAN, and a calculation can end in one that is up to 0.1 eV per atom above the lowest, with another gap and another ranking of the magnetic orders.", "The ground state's moments on uranium are the spins alone, without the orbital moments that spin–orbit coupling brings. The real moments on uranium, and their order, may be quite different, or they may vanish.", "r²SCAN puts the filled 5f levels of uranium too high and the empty ones too low, so the real gap may be much wider than r²SCAN's.", "r²SCAN+rVV10 can choose the wrong magnetic order, or give one to a crystal that really has none."], "caution": "Some of these results are doubtful; see the notes after them.", "structure": {"cell": {"a": 6.794, "c": 6.157}, "sites": [["U", "1a", 0, 0, 0], ["Zr", "2c", "1/3", "2/3", 0], ["Se", "6k", 0.3464, 0, 0.2503]], "relaxed_in": "r²SCAN+rVV10", "starting_structure": "a calculated one from the Alexandria database"}, "values": {"electron_mass_mₑ": 3.9, "electron_masses_by_direction_mₑ": {"in the ab plane": 2.7, "along c": 28}, "electron_density_of_states_mass_mₑ": 5.9, "effective_density_of_conduction_states_at_300_K_per_cm3": 3.6e+20, "distance_to_the_next_conduction_band_of_its_spin_eV": 0.22, "hole_mass_mₑ": 1.2, "hole_masses_by_direction_mₑ": {"in the ab plane": 0.79, "along c": 13}, "hole_density_of_states_mass_mₑ": 1.7, "effective_density_of_valence_states_at_300_K_per_cm3": 5.5e+19, "distance_to_the_next_valence_band_of_its_spin_eV": 0.57}, "ground_state": {"method": "r²SCAN+rVV10", "program": "dft", "energy_above_hull_meV_per_atom": 35, "magnetic_order": "antiferromagnetic"}, "notes_on_the_results": {"notes": ["The gap of these bands, 0.30 eV, is well under HSE06's, 1.72, so their edges may be other states than the real ones, or have other shapes.", "The magnetic cell is twice as large as the crystal's primitive cell. That folds the bands, so the next band can be the same one, brought from another wavevector.", "The remaining notes are on the crystal's structure and ground state.", "A distortion to a lower symmetry strains the crystal by up to 0.4% and shifts atoms by up to 0.03 Å, which is averaged out in the structure that is given.", "The ground state's band edges weren't searched for again with spin–orbit coupling, so its gap with that may be too wide."], "on_the_method": {"known_error": "We have no test on magnets or on bands as narrow as its electrons', whose masses depend strongly on the functional, and whose real carriers often hop as small polarons."}}, "run_times": {"this_property": ["r²SCAN+rVV10 single point with band energies, 6 runs (18 atoms, 72 k-points, spin-polarised): from 20 s (bands at 1 k-point) to 1.9 min (bands at 266 k-points) on 16 vCPUs, summing to 7.4 min.", "BoltzTraP2, band interpolation and Boltzmann transport (18 atoms, 12 bands, 585 irreducible k-points): 7 s on 4 vCPUs (AMD EPYC).", "Together these used 2.0 vCPU-hours."]}}